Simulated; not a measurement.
{"formula": "Cu3Ta7O19", "space_group": "P6_3/m", "property": "infrared spectrum", "method": {"name": "r²SCAN, from the harmonic vibrations at Γ and the Born charges", "program": "dft", "known_error": "In our tests of r²SCAN on 200 measured infrared and Raman lines of 41 crystals, half of the frequencies were within 1.6% and nine in ten within 7%, soft ones worst, but no intensity was compared with a measurement."}, "notes": ["By symmetry, the optical modes are 13Ag + 12E1g + 13E2g, seen in Raman spectra alone; 15Au + 16E1u, seen in infrared spectra alone; and 12Bg + 17Bu + 16E2u, seen in neither.", "Only a few kinds of bond are examined in naming a mode's motion, so it may also stretch others.", "The lines are at their harmonic, transverse frequencies. Stability away from Γ wasn't calculated. Intensities are areas, averaged over directions and for a mole of the formula as it's written. A relative one has the largest as 100, and is null where symmetry forbids the line. Brackets give the direction of the field that is absorbed. Only the main shares of the kinetic energy are given.", "The values leave out spin–orbit coupling.", "The remaining notes are on the crystal's structure and ground state.", "r²SCAN binds monovalent Cu in oxides too weakly against divalent Cu and the metal, by about 0.1 eV for each Cu atom in our test against measurement. So it makes Cu₂O unstable against CuO and Cu, though the real one is stable.", "r²SCAN puts Cu's and Ag's filled d levels too high, so such a compound's gap is typically 0.8 to 1.5 eV too narrow, and can close."], "caution": "Some of these results are doubtful; see the notes after them.", "structure": {"cell": {"a": 6.229, "c": 20.213}, "sites": [["Cu", "6g", 0.5, 0, 0], ["Ta", "2b", 0, 0, 0], ["Ta", "12i", 0.0295, 0.3354, 0.1566], ["O", "4e", 0, 0, 0.1623], ["O", "4f", "1/3", "2/3", 0.1376], ["O", "6h", 0.0749, 0.362, 0.25], ["O", "12i", 0.029, 0.2773, 0.0563], ["O", "12i", 0.0855, 0.4196, 0.6543]], "relaxed_in": "r²SCAN", "starting_structure": "a calculated one from the Materials Project"}, "values": {"infrared_active_lines": 31, "strongest_line_cm-1": 483, "its_intensity_km_per_mol": 9964, "total_intensity_km_per_mol": 47448, "highest_polar_longitudinal_frequency_cm-1": 997, "lines": [{"frequency_cm-1": 13, "symmetry": "Au (∥ c)", "relative_intensity": 0, "raman_active": false, "kinetic_energy": "Cu 98%"}, {"frequency_cm-1": 14, "symmetry": "Bu", "relative_intensity": null, "raman_active": false, "kinetic_energy": "Cu 98%"}, {"frequency_cm-1": 38, "symmetry": "E2u", "relative_intensity": null, "raman_active": false, "kinetic_energy": "Ta 81%"}, {"frequency_cm-1": 44, "symmetry": "E2g", "relative_intensity": null, "raman_active": true, "kinetic_energy": "Ta 87%"}, {"frequency_cm-1": 49, "symmetry": "E2u", "relative_intensity": null, "raman_active": false, "kinetic_energy": "Ta 73%, Cu 20%"}, {"frequency_cm-1": 55, "symmetry": "E1g", "relative_intensity": null, "raman_active": true, "kinetic_energy": "Ta 93%"}, {"frequency_cm-1": 65, "symmetry": "E1u (⊥ c)", "relative_intensity": 0, "raman_active": false, "kinetic_energy": "Cu 89%"}, {"frequency_cm-1": 68, "symmetry": "E2u", "relative_intensity": null, "raman_active": false, "kinetic_energy": "Cu 78%, Ta 20%"}, {"frequency_cm-1": 79, "symmetry": "Au (∥ c)", "relative_intensity": 23, "raman_active": false, "kinetic_energy": "Ta 45%, Cu 35%, O 20%"}, {"frequency_cm-1": 79, "symmetry": "E1u (⊥ c)", "relative_intensity": 0, "raman_active": false, "kinetic_energy": "Ta 52%, Cu 41%"}, {"frequency_cm-1": 98, "symmetry": "Bu", "relative_intensity": null, "raman_active": false, "kinetic_energy": "Cu 93%"}, {"frequency_cm-1": 98, "symmetry": "E2u", "relative_intensity": null, "raman_active": false, "kinetic_energy": "Cu 47%, Ta 45%"}, {"frequency_cm-1": 98, "symmetry": "Bg", "relative_intensity": null, "raman_active": false, "kinetic_energy": "Ta 80%, O 20%"}, {"frequency_cm-1": 108, "symmetry": "Au (∥ c)", "relative_intensity": 4, "raman_active": false, "kinetic_energy": "Cu 89%"}, {"frequency_cm-1": 113, "symmetry": "E1u (⊥ c)", "relative_intensity": 2, "raman_active": false, "kinetic_energy": "Cu 76%, Ta 19%"}, {"frequency_cm-1": 114, "symmetry": "E2u", "relative_intensity": null, "raman_active": false, "kinetic_energy": "Cu 73%, Ta 20%"}, {"frequency_cm-1": 116, "symmetry": "Bu", "relative_intensity": null, "raman_active": false, "kinetic_energy": "Ta 54%, O 25%, Cu 21%"}, {"frequency_cm-1": 120, "symmetry": "E1g", "relative_intensity": null, "raman_active": true, "kinetic_energy": "Ta 97%"}, {"frequency_cm-1": 131, "symmetry": "Bu", "relative_intensity": null, "raman_active": false, "kinetic_energy": "Ta 44%, O 36%, Cu 20%"}, {"frequency_cm-1": 147, "symmetry": "Au (∥ c)", "relative_intensity": 2, "raman_active": false, "kinetic_energy": "Ta 91%"}, {"frequency_cm-1": 147, "symmetry": "Ag", "relative_intensity": null, "raman_active": true, "kinetic_energy": "Ta 70%, O 30%"}, {"frequency_cm-1": 151, "symmetry": "Bg", "relative_intensity": null, "raman_active": false, "kinetic_energy": "Ta 91%"}, {"frequency_cm-1": 152, "symmetry": "Bu", "relative_intensity": null, "raman_active": false, "kinetic_energy": "Ta 78%, O 16%"}, {"frequency_cm-1": 154, "symmetry": "E1u (⊥ c)", "relative_intensity": 17, "raman_active": false, "kinetic_energy": "O 49%, Ta 46%"}, {"frequency_cm-1": 154, "symmetry": "E2g", "relative_intensity": null, "raman_active": true, "kinetic_energy": "O 54%, Ta 46%"}, {"frequency_cm-1": 163, "symmetry": "Ag", "relative_intensity": null, "raman_active": true, "kinetic_energy": "Ta 54%, O 46%"}, {"frequency_cm-1": 165, "symmetry": "E1g", "relative_intensity": null, "raman_active": true, "kinetic_energy": "Ta 63%, O 37%"}, {"frequency_cm-1": 165, "symmetry": "E2u", "relative_intensity": null, "raman_active": false, "kinetic_energy": "Ta 59%, O 37%"}, {"frequency_cm-1": 165, "symmetry": "E1u (⊥ c)", "relative_intensity": 20, "raman_active": false, "kinetic_energy": "Ta 48%, O 36%, Cu 16%"}, {"frequency_cm-1": 174, "symmetry": "E2g", "relative_intensity": null, "raman_active": true, "kinetic_energy": "O 72%, Ta 28%"}, {"frequency_cm-1": 184, "symmetry": "Ag", "relative_intensity": null, "raman_active": true, "kinetic_energy": "O 92%"}, {"frequency_cm-1": 187, "symmetry": "E1u (⊥ c)", "relative_intensity": 0, "raman_active": false, "kinetic_energy": "O 63%, Ta 20%, Cu 17%"}, {"frequency_cm-1": 188, "symmetry": "Bg", "relative_intensity": null, "raman_active": false, "kinetic_energy": "O 91%"}, {"frequency_cm-1": 189, "symmetry": "Bu", "relative_intensity": null, "raman_active": false, "kinetic_energy": "O 71%, Ta 27%"}, {"frequency_cm-1": 197, "symmetry": "Bu", "relative_intensity": null, "raman_active": false, "kinetic_energy": "O 57%, Ta 34%"}, {"frequency_cm-1": 201, "symmetry": "Ag", "relative_intensity": null, "raman_active": true, "kinetic_energy": "O 68%, Ta 32%"}, {"frequency_cm-1": 202, "symmetry": "Au (∥ c)", "relative_intensity": 0, "raman_active": false, "kinetic_energy": "O 53%, Ta 35%"}, {"frequency_cm-1": 213, "symmetry": "E2u", "relative_intensity": null, "raman_active": false, "kinetic_energy": "O 57%, Ta 24%, Cu 18%"}, {"frequency_cm-1": 223, "symmetry": "Au (∥ c)", "relative_intensity": 6, "raman_active": false, "kinetic_energy": "Ta 46%, O 40%"}, {"frequency_cm-1": 225, "symmetry": "E2g", "relative_intensity": null, "raman_active": true, "kinetic_energy": "Ta 52%, O 48%"}, {"frequency_cm-1": 230, "symmetry": "Ag", "relative_intensity": null, "raman_active": true, "kinetic_energy": "Ta 61%, O 39%"}, {"frequency_cm-1": 232, "symmetry": "Au (∥ c)", "relative_intensity": 43, "raman_active": false, "kinetic_energy": "Ta 53%, O 43%"}, {"frequency_cm-1": 236, "symmetry": "Bu", "relative_intensity": null, "raman_active": false, "kinetic_energy": "Ta 55%, O 32%"}, {"frequency_cm-1": 237, "symmetry": "E1g", "relative_intensity": null, "raman_active": true, "kinetic_energy": "O 97%"}, {"frequency_cm-1": 239, "symmetry": "Bg", "relative_intensity": null, "raman_active": false, "kinetic_energy": "Ta 82%, O 18%"}, {"frequency_cm-1": 242, "symmetry": "E1u (⊥ c)", "relative_intensity": 59, "raman_active": false, "kinetic_energy": "O 64%, Ta 26%"}, {"frequency_cm-1": 245, "symmetry": "E2u", "relative_intensity": null, "raman_active": false, "kinetic_energy": "O 47%, Ta 29%, Cu 24%"}, {"frequency_cm-1": 257, "symmetry": "Bu", "relative_intensity": null, "raman_active": false, "kinetic_energy": "O 56%, Ta 26%, Cu 17%"}, {"frequency_cm-1": 258, "symmetry": "E1u (⊥ c)", "relative_intensity": 10, "raman_active": false, "kinetic_energy": "Ta 48%, O 45%"}, {"frequency_cm-1": 260, "symmetry": "E2g", "relative_intensity": null, "raman_active": true, "kinetic_energy": "Ta 52%, O 48%"}, {"frequency_cm-1": 268, "symmetry": "Au (∥ c)", "relative_intensity": 37, "raman_active": false, "kinetic_energy": "O 60%, Ta 34%"}, {"frequency_cm-1": 284, "symmetry": "E2u", "relative_intensity": null, "raman_active": false, "kinetic_energy": "O 73%, Ta 26%"}, {"frequency_cm-1": 285, "symmetry": "E1g", "relative_intensity": null, "raman_active": true, "kinetic_energy": "O 70%, Ta 30%"}, {"frequency_cm-1": 291, "symmetry": "Bg", "relative_intensity": null, "raman_active": false, "kinetic_energy": "O 93%"}, {"frequency_cm-1": 296, "symmetry": "Ag", "relative_intensity": null, "raman_active": true, "kinetic_energy": "O 62%, Ta 38%"}, {"frequency_cm-1": 297, "symmetry": "Au (∥ c)", "relative_intensity": 0, "raman_active": false, "kinetic_energy": "O 85%"}, {"frequency_cm-1": 299, "symmetry": "Bu", "relative_intensity": null, "raman_active": false, "kinetic_energy": "O 66%, Ta 32%"}, {"frequency_cm-1": 300, "symmetry": "E1u (⊥ c)", "relative_intensity": 5, "raman_active": false, "kinetic_energy": "O 67%, Ta 28%"}, {"frequency_cm-1": 302, "symmetry": "E2g", "relative_intensity": null, "raman_active": true, "kinetic_energy": "O 95%"}, {"frequency_cm-1": 307, "symmetry": "E2u", "relative_intensity": null, "raman_active": false, "kinetic_energy": "O 84%"}, {"frequency_cm-1": 309, "symmetry": "E1u (⊥ c)", "relative_intensity": 7, "raman_active": false, "kinetic_energy": "O 82%, Ta 18%"}, {"frequency_cm-1": 312, "symmetry": "E1g", "relative_intensity": null, "raman_active": true, "kinetic_energy": "O 92%"}, {"frequency_cm-1": 312, "symmetry": "E2g", "relative_intensity": null, "raman_active": true, "kinetic_energy": "O 82%, Ta 18%"}, {"frequency_cm-1": 332, "symmetry": "Bg", "relative_intensity": null, "raman_active": false, "kinetic_energy": "O 95%"}, {"frequency_cm-1": 341, "symmetry": "Ag", "relative_intensity": null, "raman_active": true, "kinetic_energy": "O 96%"}, {"frequency_cm-1": 344, "symmetry": "Au (∥ c)", "relative_intensity": 0, "raman_active": false, "kinetic_energy": "O 91%"}, {"frequency_cm-1": 345, "symmetry": "Bu", "relative_intensity": null, "raman_active": false, "kinetic_energy": "O 95%"}, {"frequency_cm-1": 352, "symmetry": "E2g", "relative_intensity": null, "raman_active": true, "kinetic_energy": "O 92%"}, {"frequency_cm-1": 356, "symmetry": "E1u (⊥ c)", "relative_intensity": 10, "raman_active": false, "kinetic_energy": "O 91%"}, {"frequency_cm-1": 397, "symmetry": "Ag", "relative_intensity": null, "raman_active": true, "kinetic_energy": "O 98%"}, {"frequency_cm-1": 400, "symmetry": "Bu", "relative_intensity": null, "raman_active": false, "kinetic_energy": "O 95%"}, {"frequency_cm-1": 402, "symmetry": "Bg", "relative_intensity": null, "raman_active": false, "kinetic_energy": "O 86%"}, {"frequency_cm-1": 422, "symmetry": "Ag", "relative_intensity": null, "raman_active": true, "kinetic_energy": "O 75%, Ta 25%"}, {"frequency_cm-1": 423, "symmetry": "Bu", "relative_intensity": null, "raman_active": false, "kinetic_energy": "O 73%, Ta 26%"}, {"frequency_cm-1": 460, "symmetry": "Au (∥ c)", "relative_intensity": 0, "raman_active": false, "kinetic_energy": "O 95%"}, {"frequency_cm-1": 460, "symmetry": "Bg", "relative_intensity": null, "raman_active": false, "kinetic_energy": "O 95%"}, {"frequency_cm-1": 468, "symmetry": "Bu", "relative_intensity": null, "raman_active": false, "kinetic_energy": "O 95%"}, {"frequency_cm-1": 468, "symmetry": "Ag", "relative_intensity": null, "raman_active": true, "kinetic_energy": "O 95%"}, {"frequency_cm-1": 470, "symmetry": "E2u", "relative_intensity": null, "raman_active": false, "kinetic_energy": "O 97%", "motion": "stretches Ta–O"}, {"frequency_cm-1": 471, "symmetry": "E1g", "relative_intensity": null, "raman_active": true, "kinetic_energy": "O 97%", "motion": "stretches Ta–O"}, {"frequency_cm-1": 483, "symmetry": "E1u (⊥ c)", "relative_intensity": 100, "raman_active": false, "kinetic_energy": "O 97%", "motion": "stretches Ta–O"}, {"frequency_cm-1": 483, "symmetry": "E2g", "relative_intensity": null, "raman_active": true, "kinetic_energy": "O 98%", "motion": "stretches Ta–O"}, {"frequency_cm-1": 492, "symmetry": "E2u", "relative_intensity": null, "raman_active": false, "kinetic_energy": "O 95%", "motion": "stretches Ta–O"}, {"frequency_cm-1": 497, "symmetry": "Au (∥ c)", "relative_intensity": 50, "raman_active": false, "kinetic_energy": "O 95%", "motion": "stretches Ta–O"}, {"frequency_cm-1": 508, "symmetry": "E1g", "relative_intensity": null, "raman_active": true, "kinetic_energy": "O 99%", "motion": "stretches Ta–O"}, {"frequency_cm-1": 516, "symmetry": "E1u (⊥ c)", "relative_intensity": 18, "raman_active": false, "kinetic_energy": "O 89%", "motion": "stretches Ta–O"}, {"frequency_cm-1": 519, "symmetry": "E2g", "relative_intensity": null, "raman_active": true, "kinetic_energy": "O 100%", "motion": "stretches Cu–O"}, {"frequency_cm-1": 536, "symmetry": "E1g", "relative_intensity": null, "raman_active": true, "kinetic_energy": "O 100%", "motion": "stretches Ta–O"}, {"frequency_cm-1": 560, "symmetry": "E2u", "relative_intensity": null, "raman_active": false, "kinetic_energy": "O 82%, Cu 18%", "motion": "stretches Cu–O"}, {"frequency_cm-1": 568, "symmetry": "E2g", "relative_intensity": null, "raman_active": true, "kinetic_energy": "O 100%", "motion": "stretches Ta–O"}, {"frequency_cm-1": 577, "symmetry": "Bu", "relative_intensity": null, "raman_active": false, "kinetic_energy": "O 86%", "motion": "stretches Cu–O"}, {"frequency_cm-1": 577, "symmetry": "Au (∥ c)", "relative_intensity": 0, "raman_active": false, "kinetic_energy": "O 85%", "motion": "stretches Cu–O"}, {"frequency_cm-1": 579, "symmetry": "E1u (⊥ c)", "relative_intensity": 4, "raman_active": false, "kinetic_energy": "O 88%", "motion": "stretches Ta–O and Cu–O"}, {"frequency_cm-1": 595, "symmetry": "Bg", "relative_intensity": null, "raman_active": false, "kinetic_energy": "O 99%", "motion": "stretches Cu–O and Ta–O"}, {"frequency_cm-1": 597, "symmetry": "Ag", "relative_intensity": null, "raman_active": true, "kinetic_energy": "O 99%", "motion": "stretches Cu–O and Ta–O"}, {"frequency_cm-1": 620, "symmetry": "Au (∥ c)", "relative_intensity": 2, "raman_active": false, "kinetic_energy": "O 99%", "motion": "stretches Ta–O"}, {"frequency_cm-1": 621, "symmetry": "Bu", "relative_intensity": null, "raman_active": false, "kinetic_energy": "O 100%", "motion": "stretches Ta–O"}, {"frequency_cm-1": 621, "symmetry": "Bg", "relative_intensity": null, "raman_active": false, "kinetic_energy": "O 100%", "motion": "stretches Ta–O"}, {"frequency_cm-1": 626, "symmetry": "Ag", "relative_intensity": null, "raman_active": true, "kinetic_energy": "O 100%", "motion": "stretches Ta–O"}, {"frequency_cm-1": 659, "symmetry": "E2u", "relative_intensity": null, "raman_active": false, "kinetic_energy": "O 99%", "motion": "stretches Ta–O"}, {"frequency_cm-1": 660, "symmetry": "E1g", "relative_intensity": null, "raman_active": true, "kinetic_energy": "O 99%", "motion": "stretches Ta–O"}, {"frequency_cm-1": 685, "symmetry": "E1u (⊥ c)", "relative_intensity": 12, "raman_active": false, "kinetic_energy": "O 99%", "motion": "stretches Ta–O"}, {"frequency_cm-1": 685, "symmetry": "E2g", "relative_intensity": null, "raman_active": true, "kinetic_energy": "O 99%", "motion": "stretches Ta–O"}, {"frequency_cm-1": 692, "symmetry": "Bu", "relative_intensity": null, "raman_active": false, "kinetic_energy": "O 92%", "motion": "stretches Ta–O"}, {"frequency_cm-1": 706, "symmetry": "E2u", "relative_intensity": null, "raman_active": false, "kinetic_energy": "O 99%", "motion": "stretches Ta–O"}, {"frequency_cm-1": 707, "symmetry": "E1g", "relative_intensity": null, "raman_active": true, "kinetic_energy": "O 99%", "motion": "stretches Ta–O"}, {"frequency_cm-1": 774, "symmetry": "Bg", "relative_intensity": null, "raman_active": false, "kinetic_energy": "O 98%", "motion": "stretches Ta–O"}, {"frequency_cm-1": 775, "symmetry": "Ag", "relative_intensity": null, "raman_active": true, "kinetic_energy": "O 98%", "motion": "stretches Ta–O"}, {"frequency_cm-1": 877, "symmetry": "E1u (⊥ c)", "relative_intensity": 8, "raman_active": false, "kinetic_energy": "O 100%", "motion": "stretches Ta–O"}, {"frequency_cm-1": 877, "symmetry": "E2g", "relative_intensity": null, "raman_active": true, "kinetic_energy": "O 100%", "motion": "stretches Ta–O"}, {"frequency_cm-1": 917, "symmetry": "E2u", "relative_intensity": null, "raman_active": false, "kinetic_energy": "O 100%", "motion": "stretches Ta–O"}, {"frequency_cm-1": 917, "symmetry": "E1g", "relative_intensity": null, "raman_active": true, "kinetic_energy": "O 100%", "motion": "stretches Ta–O"}, {"frequency_cm-1": 921, "symmetry": "Au (∥ c)", "relative_intensity": 34, "raman_active": false, "kinetic_energy": "O 98%", "motion": "stretches Ta–O"}, {"frequency_cm-1": 997, "symmetry": "Bg", "relative_intensity": null, "raman_active": false, "kinetic_energy": "O 96%", "motion": "stretches Ta–O"}]}, "ground_state": {"method": "r²SCAN", "program": "dft", "energy_above_hull_meV_per_atom": 20, "magnetic_order": "none"}, "notes_on_the_results": {"notes": ["The Born charges, as means over directions and each element's atoms, are 0.80 for Cu, 7.64 for Ta and −2.94 for O. A line's dipole needn't follow from the mean Born charges, since their principal values run from 0.51 to 1.02 for Cu and from −7.17 to −1.16 for O.", "The lowest vibration at Γ, at 13 cm⁻¹, is too near zero to tell whether the crystal would distort."]}, "run_times": {"this_property": ["r²SCAN DFPT Γ-point phonons, permittivity and Born charges with their ground state (58 atoms, 50 k-points, further k-points of its own for the field's response): 13 min on 16 vCPUs (AMD EPYC).", "r²SCAN DFPT Γ-point phonons with their ground state (58 atoms, 147 k-points): 24 min on 16 vCPUs (AMD EPYC).", "Together these used 10 vCPU-hours."]}}